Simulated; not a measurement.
{"series": "one dangling bond's passivants (at H133, a dangling bond on Si, backed by two Si and one O) in a stack of SiO₂ on Si(001), by the passivant", "what_changes": "the passivant", "about": "These values are gathered from the members' own records, and the series may have further members that aren't given here. A pair of members is compared in the methods that have both. The methods disagree on it if two put it in opposite orders, each by more than any stated margin, and it's otherwise too close to tell if one is within that margin. Signs are counted likewise. A percentage is null where the mean size is within the margin. Agreement between methods doesn't show that they're right.", "quantities": [{"quantity": "the energy that passivation takes up, in eV, with atoms exchanged with their elements and the Fermi level at mid-gap in Si", "methods_and_checks": ["Plane-wave PAW DFT, with waves that fade out about a cutoff of 510 eV and end at 561, the one k-point (¼, ¼, ¼) and 0.01 eV of Gaussian smearing. The meta-GGA r²SCAN and the screened hybrid HSE06 each relaxed all the atoms, at a fixed lattice. The learned potential PET-MAD proposed the forms. Each defect is in its lowest held charge, and a group such as OH is whole unless a note says otherwise. A layer's band edges are calculated apart, in the same functional on a k-mesh, and lined up by the potential at its inner atoms. They are the bulk material's, and lack a thin layer's confinement, though a monolayer's are those of the lone sheet. A crystal's have r²SCAN's shift from spin–orbit coupling, which nothing else has, and a glass's lie in the tails of its bands. Against 10 measured activation energies of H₂'s reaction with dangling bonds and of the H's loss, with zero-point terms, HSE06 was 0.35 eV off on average (16% of their size). That missed our marks, but beat predicting no change between like cases. The others' mean misses were: HISS 0.36 eV (17%), r²SCAN 0.39 eV (18%). At the Si and Ge of a channel, its barriers counted from H₂ in the gas were on average 0.33 eV too low (21%), and its energies to free an H atom 0.48 eV too high (18%). Some of the measured barriers count from H₂ dissolved in the oxide, which could move that first error by 0.1 eV (6%) either way. Those are all in Si, SiGe, SiC or SiO₂, and no other material's, passivant's or step's energy was checked. r²SCAN's anharmonic X–H stretches were on average 2.6% from 12 measured ones, some of them on free surfaces. That failed our check, as it did no better between like cases than predicting no change. Against 10 measured levels of dangling bonds at Si and SiC under SiO₂, HSE06 was 0.58 eV off on average (28% of the gap). That failed our check, as it did no better between like cases than predicting no change. On Si its +1/0 levels were on average 0.31 eV too low (28%), and its 0/−1 levels 0.13 eV too high (12%). On SiC those of a C adatom over a second-layer C, which may not be the measured centre, were 2.01 eV too high (62%). Against 46 measured levels of main-group defects in bulk crystals, placed in the middle of such stacks' channels, HSE06 gave a value for 43, and was 0.13 eV off on average (7% of the gap). That missed our marks, but beat predicting no change between like cases. Against 24 measured levels of transition metals placed likewise, HSE06 was 0.18 eV off on average (13% of the gap). That passed our check. Against 9 measured levels in insulators, which are less surely assigned, HSE06 gave a value for 7, and was 0.54 eV off on average (8% of the insulator's calculated gap), mostly too low. That missed our marks, but beat predicting no change between like cases. Against 36 measured valence offsets at insulators, HSE06 was 0.73 eV off on average (36% of their size), mostly too low. That missed our marks, but beat predicting no change between like cases. HSE06's isotropic hyperfine couplings were a median of 22% from 9 measured ones. That missed our marks, but beat predicting no change between like cases. For SiO₂ on Si(001), the HSE06 barrier for holes from Si into amorphous SiO₂, as a mean over its interfaces, is 0.74 eV (17%) under the median of 4 laboratories' measurements. For SiO₂ on Si(001), the HSE06 barrier for electrons from the valence edge of Si into amorphous SiO₂, as a mean over its interfaces, is 0.49 eV (12%) under the median of 2 laboratories' measurements."], "members": [{"member": "B in place of the Si", "HSE06": -0.38, "HISS": -0.32, "r²SCAN": -0.32}, {"member": "Cl", "note": "The stack was built round an H atom at this site, so a larger passivant may have less room than one that was there as the insulator grew.", "HSE06": -2.96, "HISS": -3.13, "r²SCAN": -3.11}, {"member": "F", "note": "The stack was built round an H atom at this site, so a larger passivant may have less room than one that was there as the insulator grew.", "HSE06": -5.42, "HISS": -5.67, "r²SCAN": -5.48}, {"member": "H", "HSE06": -1.36, "HISS": -1.44, "r²SCAN": -1.32}, {"member": "OH", "note": "The stack was built round an H atom at this site, so a larger passivant may have less room than one that was there as the insulator grew.", "HSE06": -4.77, "HISS": -5.03, "r²SCAN": -4.8}, {"member": "P in place of the Si", "HSE06": -0.47, "HISS": -0.45, "r²SCAN": -0.38}], "agreement": {"margin": 0.05, "all methods": {"on_each_member's_sign": {"agree": 6, "disagree": 0}, "on_each_pair's_order": {"agree": 15, "disagree": 0}}, "HISS against HSE06": {"on_each_member's_sign": {"agree": 6, "disagree": 0}, "on_each_pair's_order": {"agree": 15, "disagree": 0}, "mean_difference": -0.113, "mean_absolute_difference_as_percent_of_the_mean_size": 5.5, "mean_absolute_difference_in_changes_between_members_as_percent_of_their_mean_size": 6.3}, "r²SCAN against HSE06": {"on_each_member's_sign": {"agree": 6, "disagree": 0}, "on_each_pair's_order": {"agree": 15, "disagree": 0}, "mean_difference": -0.00833, "mean_absolute_difference_as_percent_of_the_mean_size": 2.8, "mean_absolute_difference_in_changes_between_members_as_percent_of_their_mean_size": 4.1}}}, {"quantity": "the binding energy against the free atoms or radicals, in eV, with the Fermi level at mid-gap in Si", "methods_and_checks": ["Plane-wave PAW DFT, with waves that fade out about a cutoff of 510 eV and end at 561, the one k-point (¼, ¼, ¼) and 0.01 eV of Gaussian smearing. The meta-GGA r²SCAN and the screened hybrid HSE06 each relaxed all the atoms, at a fixed lattice. The learned potential PET-MAD proposed the forms. Each defect is in its lowest held charge, and a group such as OH is whole unless a note says otherwise. A layer's band edges are calculated apart, in the same functional on a k-mesh, and lined up by the potential at its inner atoms. They are the bulk material's, and lack a thin layer's confinement, though a monolayer's are those of the lone sheet. A crystal's have r²SCAN's shift from spin–orbit coupling, which nothing else has, and a glass's lie in the tails of its bands. Against 10 measured activation energies of H₂'s reaction with dangling bonds and of the H's loss, with zero-point terms, HSE06 was 0.35 eV off on average (16% of their size). That missed our marks, but beat predicting no change between like cases. The others' mean misses were: HISS 0.36 eV (17%), r²SCAN 0.39 eV (18%). At the Si and Ge of a channel, its barriers counted from H₂ in the gas were on average 0.33 eV too low (21%), and its energies to free an H atom 0.48 eV too high (18%). Some of the measured barriers count from H₂ dissolved in the oxide, which could move that first error by 0.1 eV (6%) either way. Those are all in Si, SiGe, SiC or SiO₂, and no other material's, passivant's or step's energy was checked. r²SCAN's anharmonic X–H stretches were on average 2.6% from 12 measured ones, some of them on free surfaces. That failed our check, as it did no better between like cases than predicting no change. Against 10 measured levels of dangling bonds at Si and SiC under SiO₂, HSE06 was 0.58 eV off on average (28% of the gap). That failed our check, as it did no better between like cases than predicting no change. On Si its +1/0 levels were on average 0.31 eV too low (28%), and its 0/−1 levels 0.13 eV too high (12%). On SiC those of a C adatom over a second-layer C, which may not be the measured centre, were 2.01 eV too high (62%). Against 46 measured levels of main-group defects in bulk crystals, placed in the middle of such stacks' channels, HSE06 gave a value for 43, and was 0.13 eV off on average (7% of the gap). That missed our marks, but beat predicting no change between like cases. Against 24 measured levels of transition metals placed likewise, HSE06 was 0.18 eV off on average (13% of the gap). That passed our check. Against 9 measured levels in insulators, which are less surely assigned, HSE06 gave a value for 7, and was 0.54 eV off on average (8% of the insulator's calculated gap), mostly too low. That missed our marks, but beat predicting no change between like cases. Against 36 measured valence offsets at insulators, HSE06 was 0.73 eV off on average (36% of their size), mostly too low. That missed our marks, but beat predicting no change between like cases. HSE06's isotropic hyperfine couplings were a median of 22% from 9 measured ones. That missed our marks, but beat predicting no change between like cases. For SiO₂ on Si(001), the HSE06 barrier for holes from Si into amorphous SiO₂, as a mean over its interfaces, is 0.74 eV (17%) under the median of 4 laboratories' measurements. For SiO₂ on Si(001), the HSE06 barrier for electrons from the valence edge of Si into amorphous SiO₂, as a mean over its interfaces, is 0.49 eV (12%) under the median of 2 laboratories' measurements."], "members": [{"member": "Cl", "note": "The stack was built round an H atom at this site, so a larger passivant may have less room than one that was there as the insulator grew.", "HSE06": 4.27, "HISS": 4.34, "r²SCAN": 4.4}, {"member": "F", "note": "The stack was built round an H atom at this site, so a larger passivant may have less room than one that was there as the insulator grew.", "HSE06": 6.19, "HISS": 6.32, "r²SCAN": 6.33}, {"member": "H", "HSE06": 3.63, "HISS": 3.7, "r²SCAN": 3.65}, {"member": "OH", "note": "The stack was built round an H atom at this site, so a larger passivant may have less room than one that was there as the insulator grew.", "HSE06": 5.16, "HISS": 5.26, "r²SCAN": 5.25}], "agreement": {"margin": 0.05, "all methods": {"on_each_member's_sign": {"agree": 4, "disagree": 0}, "on_each_pair's_order": {"agree": 6, "disagree": 0}}, "HISS against HSE06": {"on_each_member's_sign": {"agree": 4, "disagree": 0}, "on_each_pair's_order": {"agree": 6, "disagree": 0}, "mean_difference": 0.0925, "mean_absolute_difference_as_percent_of_the_mean_size": 1.9, "mean_absolute_difference_in_changes_between_members_as_percent_of_their_mean_size": 2.5}, "r²SCAN against HSE06": {"on_each_member's_sign": {"agree": 4, "disagree": 0}, "on_each_pair's_order": {"agree": 6, "disagree": 0}, "mean_difference": 0.095, "mean_absolute_difference_as_percent_of_the_mean_size": 2.0, "mean_absolute_difference_in_changes_between_members_as_percent_of_their_mean_size": 4.7}}}]}